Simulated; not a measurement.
{"material": "amorphous As₁₂Te₅₀Se₃₈", "nominal_atomic_percent": {"As": 12.0, "Se": 38.0, "Te": 50.0}, "how_its_cells_were_made": "A learned potential (a NEP) cooled 6 melts of about 100 atoms (starting temperature 1200 K) at 0.7 K/ps, under 0.3 GPa, and another, PET-MAD, annealed them. VASP, in r²SCAN+rVV10 without spin, then relaxed each glass's atoms and volume at 0 K. The melts were cooled under a load, which was chosen to bring six trial glasses near their measured densities. So fast a quench leaves more disorder than a real glass has, and the composition may really crystallise or unmix.", "cell": "Number 3 of 6. One cell's values scatter about the glass's.", "atoms_in_the_cell": {"As": 12, "Se": 38, "Te": 50}, "structure": {"method": "A learned potential's quench, last relaxed in r²SCAN+rVV10 by our DFT code.", "cubic_cell_side_angstrom": 14.877, "positions_angstrom": {"As": [[14.32, 2.44, 2.13], [6.42, 11.75, 7.34], [10.11, 1.19, 13.5], [8.93, 8.03, 13.22], [14.19, 11.45, 2.49], [7.24, 5.05, 6.01], [13.64, 9.34, 9.17], [10.07, 1.52, 9.19], [10.56, 0.86, 2.31], [8.57, 6.96, 3.25], [3.73, 13.66, 8.74], [11.89, 4.95, 1.52]], "Se": [[0.57, 3.67, 8.88], [4.94, 14.13, 12.24], [8.95, 1.6, 3.97], [5.71, 11.33, 9.62], [6.76, 6.62, 7.78], [12.47, 11.51, 4.21], [7.83, 12.77, 4.38], [11.5, 6.61, 14.76], [0.64, 7.85, 6.79], [8.06, 3.37, 7.54], [9.06, 5.97, 14.42], [7.17, 2.99, 12.62], [1.84, 0.09, 8.17], [10.1, 3.39, 10.69], [0.06, 0.24, 1.59], [7.46, 4.15, 2.64], [11.73, 12.63, 14.82], [11.38, 0.09, 10.62], [8.41, 12.77, 8.07], [0.83, 13.88, 11.37], [9.35, 2.23, 0.66], [12.05, 10.26, 7.63], [9.44, 5.82, 5.25], [0.65, 10.09, 4.01], [0.09, 12.54, 13.13], [7.36, 9.38, 14.52], [8.74, 14.1, 13.32], [4.89, 13.61, 6.61], [4.28, 10.75, 4.3], [5.65, 0.06, 2.39], [14.8, 6.46, 0.07], [4.29, 3.17, 7.62], [13.14, 9.69, 1.18], [3.76, 1.11, 13.53], [13.95, 6.11, 6.07], [6.28, 7.23, 3.93], [12.25, 2.3, 3.45], [13.23, 3.39, 0.13]], "Te": [[0.64, 1.46, 12.16], [2.2, 12.27, 14.59], [5.44, 7.86, 0.36], [11.66, 13.02, 8.93], [8.91, 9.11, 9.57], [9.79, 9.33, 3.2], [6.13, 1.59, 14.47], [3.41, 8.26, 13.27], [5.54, 2.78, 3.67], [12.36, 0.24, 14.54], [5.63, 8.4, 6.18], [1.54, 3.61, 4.61], [2.65, 9.36, 2.57], [5.66, 12.68, 0.98], [2.81, 0.38, 2.14], [2.15, 5.07, 12.97], [9.05, 14.68, 5.9], [3.48, 5.05, 6.06], [12.68, 10.04, 11.64], [4.18, 9.31, 9.09], [2.69, 2.37, 9.63], [9.12, 10.74, 5.55], [13.76, 2.03, 9.98], [11.97, 2.47, 7.42], [9.27, 12.87, 0.61], [0.34, 11.5, 8.99], [2.08, 6.64, 8.57], [3.79, 10.97, 12.76], [2.35, 10.54, 7.4], [12.38, 7.64, 4.69], [10.2, 11.09, 10.99], [7.34, 7.24, 11.3], [0.46, 8.97, 0.01], [6.26, 5.38, 13.41], [2.49, 1.02, 4.82], [5.55, 0.36, 10.03], [6.68, 1.24, 6.77], [13.84, 5.9, 11.57], [10.63, 8.15, 6.85], [13.32, 0.0, 7.13], [2.66, 6.65, 3.05], [11.55, 7.14, 10.61], [3.92, 4.69, 10.88], [2.45, 3.2, 0.19], [5.08, 4.1, 1.22], [0.9, 7.76, 10.95], [12.41, 14.07, 4.46], [6.35, 10.77, 2.84], [10.52, 5.17, 8.85], [14.2, 5.98, 2.55]]}}, "density": {"method": "The volume that VASP's r²SCAN+rVV10 gave after the learned potential's quench.", "known_error": "It was about 4% under the measured density in 32 chalcogenide glasses and films.", "g_per_cm3": 5.18}, "thermal_conductivity": {"method": "Calculated by the harmonic theory of Allen and Feldman, in r²SCAN+rVV10 without spin, by our plane-wave PAW DFT code. That relaxed the cell's atoms again at its volume, to 0.003 eV/Å, and found its force constants by perturbation theory, at 300 eV and Γ. They were interpolated to 4×4×4 wavevectors, with the long-ranged forces of the Born charges. A mode's diffusivity sums its couplings to the others by the heat flux, and we gave that sum's delta function a Gaussian's standard deviation of 0.3 meV, which is four spacings of the lower half of the modes. The modes have Bose–Einstein statistics, and the structure is frozen at every temperature. Anharmonicity, the long free paths of sound waves, any electrons' heat and a film's interfaces are left out.", "known_error": "It usually reads low, and it failed its check on changes. For about 35 chalcogenide glasses and films at room temperature, it gave a median of about 0.75 of the measured value, and 0.6 to 1.15 for eight in ten. Most bulk selenides read about 0.7, as did Ge₂Sb₂Te₅, the best-measured film, while one laboratory's films and two Te-rich glasses mostly read high. It followed the changes among bulk Ge–Ga–Se glasses, but among like tellurides it did worse than assuming none. Other temperatures are unchecked, and many such glasses soften or crystallise below 600 K.", "at_300_k_w_per_m_k": 0.137, "along_x_y_and_z_at_300_k_w_per_m_k": [0.147, 0.151, 0.112], "by_temperature_w_per_m_k": {"100 K": 0.128, "150 K": 0.133, "200 K": 0.135, "250 K": 0.136, "300 K": 0.137, "400 K": 0.137, "500 K": 0.138, "600 K": 0.138}}, "dielectric_response": {"method": "Perturbation theory in r²SCAN+rVV10 by our DFT code, on one shifted k-point, with the ions' part from the harmonic modes at Γ. One soft mode can dominate that part in a cell.", "known_error": "These weren't checked against measurements, and defect levels in a quenched cell's gap can inflate them. In 99 chalcogenide cells the electronic constant was a median 6% above that of a method in VASP, and the static one 9%. In this cell, the program warned that the k-points may be too few for this response.", "electronic_dielectric_constant": 16.9, "static_dielectric_constant": 36.4, "mean_born_charges_e": {"As": 1.79, "Se": -1.3, "Te": 0.56}}, "run_times": ["r²SCAN+rVV10 relaxation, perturbation theory with a field and Allen–Feldman sums in our DFT code (100 atoms): 3,493 s on 16 vCPUs (AMD EPYC)."]}